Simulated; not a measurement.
{"formula": "RbCeAgSe3", "space_group": "Cmcm", "property": "band gap", "method": {"name": "HSE06, without phonons or spin–orbit coupling, but for the values that name the coupling", "program": "dft", "known_error": "In our three tests on gaps that end in an empty f level, HSE06 without spin–orbit coupling lay 0 to 1.1 eV above the measured optical gap."}, "notes": ["HSE06's band edges were sought on its k-mesh, at points where the ground state's bands lie at or near their edges, and where its own levels pointed to a narrower gap. So a place that symmetry doesn't fix is usually taken from those bands, and is only rough.", "The change that spin–orbit coupling makes to the gap is from HSE06 made self-consistent with it.", "Coordinates of k are in the reciprocal axes of the conventional cell.", "The remaining notes are on the crystal's structure and ground state.", "r²SCAN leaves the 4f electron of trivalent Ce at the Fermi level, which can make an insulator a metal. A partly filled 4f shell has several states in r²SCAN, and a calculation can end in one that is up to 0.1 eV per atom above the lowest."], "caution": "The crystal's structure or ground state is in some doubt; see the notes after the results.", "values": {"band_gap_eV": 1.58, "gap_type": "indirect", "valence_top_at": "Γ", "conduction_bottom_at": "near k = (0.44, 0, 0)", "least_direct_gap_eV": 1.78, "least_direct_gap_at": "Γ", "band_gap_with_spin_orbit_eV": 1.43, "conduction_bottom_with_spin_orbit_at": "zone-boundary point k = (0.5, 0.5, 0)", "least_direct_gap_with_spin_orbit_eV": 1.59}, "structure": {"cell": {"a": 4.269, "b": 14.752, "c": 10.89}, "sites": [["Rb", "4c", 0, 0.2537, 0.25], ["Ag", "4c", 0, 0.5404, 0.25], ["Ce", "4a", 0, 0, 0], ["Se", "4c", 0, 0.9344, 0.25], ["Se", "8f", 0, 0.3725, 0.5432]], "relaxed_in": "r²SCAN+rVV10", "starting_structure": "a guess, made by putting other elements into another crystal's structure, and relaxing or resizing it with learned potentials"}, "ground_state": {"method": "r²SCAN+rVV10", "program": "dft", "energy_above_hull_meV_per_atom": 0, "band_gap_eV": 0.88, "magnetic_order": "none"}, "notes_on_the_results": {"notes": ["The remaining notes are on the crystal's structure and ground state.", "Its Ce comes out tetravalent, with no moment, which is doubtful in a compound without N, O, F or Cl: in our tests Ce was trivalent in all 30 such compounds that had a gap and a measured structure, though most of their formulas ask for that. So the real crystal, if it exists, may have moments on Ce, and then a narrower gap or none, whatever the method's usual error."]}, "run_times": {"this_property": ["HSE06 single point with band energies, 2 runs (12 atoms): 2.1 min (12 k-points, bands at 6 k-points) and 8.8 min (81 k-points, bands at 8 k-points) on 16 vCPUs (Intel Xeon).", "r²SCAN+SOC single point with band energies (12 atoms, 48 k-points, with a search for the band edges over many further k-points): 25 s on 16 vCPUs (Intel Xeon).", "HSE06+SOC single point with band energies (12 atoms, 12 k-points, bands at 1 k-point): 3.5 min on 32 vCPUs (Intel Xeon).", "r²SCAN single point, 2 runs (12 atoms): 16 s (48 k-points) and 38 s (120 k-points) on 4 vCPUs (Intel Xeon).", "r²SCAN single point with band energies (12 atoms, 80 k-points, bands at 99 k-points): 13 s on 16 vCPUs (Intel Xeon).", "r²SCAN single point with band energies (12 atoms, 80 k-points, bands at 23 k-points): 27 s on 4 vCPUs (Intel Xeon).", "Together these used 5.1 vCPU-hours."]}}